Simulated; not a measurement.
{"formula": "Cr2TiTe6", "space_group": "C2/m", "property": "surface energy and work function", "of": {"face": "(2 0 -1)", "termination": "2 Te, with Te at 0.17 Å beneath it as cut"}, "method": {"name": "r²SCAN+rVV10 on a slab", "program": "dft", "known_error": "In our r²SCAN tests on four faces of Fe and Ni, work functions were 0.25 to 1.0 eV too low, and Fe's mean surface energy matched measurement; other magnets' are untested."}, "notes": ["The slab was started in the crystal's magnetic order, and no other was tried at the face.", "The surface stress is rough: in our test on one face of a metal, it went from 0.8 to 1.9 N/m with the mesh and the thickness.", "Layers, chains or molecules can stay where the learned potential left them, with forces under the limit, so the outer atoms' moves are unsure.", "The moments are sizes, for each element's outermost atoms, however deep those lie. Each is within a sphere whose radius is about 0.4 of its atom's shortest bond, so a change in that bond at the face changes the value by that alone.", "The cut breaks no bond between nearest neighbours.", "The slab is bare and stoichiometric. A learned potential (PET-OMat) chose its cut and starting positions, from which r²SCAN+rVV10 relaxed it. A reconstruction may have been missed, and no other thickness was tried.", "The values leave out spin–orbit coupling.", "The remaining notes are on the crystal's structure and ground state.", "r²SCAN+rVV10 can give a metal moments that are too large, or that the real one lacks, and can choose the wrong order."], "values": {"surface_energy_J_per_m2": 0.2, "cleavage_energy_meV_per_A2": 24.5, "work_function_eV": 5.44, "tensile_surface_stress_averaged_over_directions_N_per_m": 0.4, "outer_atoms_move_out_from_slab_middle_A": {"Te": 0.04}, "moment_within_spheres_of_topmost_atoms_μB": {"Cr": 2.98}, "their_moment_within_spheres_in_the_crystal_μB": {"Cr": 2.97}}, "structure": {"cell": {"a": 13.484, "b": 3.772, "c": 10.883, "beta": 118.06}, "sites": [["Cr", "4i", 0.3402, 0, 0.6754], ["Ti", "2a", 0, 0, 0], ["Te", "4i", -0.0013, 0, 0.253], ["Te", "4i", 0.3242, 0, 0.4187], ["Te", "4i", 0.3319, 0, 0.9191]], "relaxed_in": "r²SCAN+rVV10", "starting_structure": "a calculated one from the Alexandria database", "slab": {"atoms": 18, "thickness_A": 13.3, "surface_cell": {"a": 3.77, "b": 9.92, "gamma": 79.0}}}, "ground_state": {"method": "r²SCAN+rVV10", "program": "dft", "energy_above_hull_meV_per_atom": 22, "magnetic_order": "ferromagnetic"}, "run_times": {"this_property": ["The learned potential PET-OMat, first guess at the structure, which DFT may not use (9 atoms): 12 s on 4 vCPUs (AMD EPYC).", "The learned potential PET-OMat, screening and relaxations of candidate slabs, 2 runs (at most 96 atoms): 98 s (1 face) and 3.0 min (16 faces) on 16 vCPUs (AMD EPYC).", "r²SCAN+rVV10 relaxation in a fixed cell, 2 runs (spin-polarised, cell with vacuum): 1.7 min (18 atoms, 40 k-points, 4 steps) and 3.5 min (36 atoms, 20 k-points, 6 steps) on 16 vCPUs (Intel Xeon).", "r²SCAN+rVV10 single point, 4 runs (spin-polarised): from 43 s (9 atoms, 900 k-points) to 2.6 min (36 atoms, 45 k-points, cell with vacuum) on 16 vCPUs, summing to 6.5 min.", "Together these used 4.4 vCPU-hours.", "These runs were for 2 cuts of its faces together."]}}